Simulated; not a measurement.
{"formula": "FrCoF4", "space_group": "P-1", "property": "orbital make-up of the electronic states", "method": {"name": "r²SCAN+U (U = 2.3 eV on Co), with Löwdin's projections of the states", "program": "our DFT code", "known_error": "In our tests on eleven compounds of Cr to Ni, VASP's U, which acts on other orbitals than our DFT code's, gave the d states 1 to 9 points more of the valence edge, in one made the lowest empty state another band's, and moved the d states' centre up by up to 0.4 eV and the anion's p down by up to 0.6 in the five where those were compared, while another choice of orbitals often changes a share by 10 to 60% of itself."}, "notes": ["Our DFT code projects the states on free atoms' orbitals, made orthogonal by Löwdin's method, and our own script averages over energy, so counts and shares are approximate.", "A shell's centre is the mean energy of the middle 80% of its filled states, over all its element's atoms, and its marks are the means around their 10% and 90% points. Its count includes its share of the bonds, so a formally empty shell has one too.", "What a shell has below the lowest energy that is counted, as in the 2s bands of N, O and F, is left out, so its count can be short.", "Energies are from the valence-band top, and states are counted down to −12 eV. A shell may have gaps between its marks, so its centre is a mean and needn't be a level. Weight in a distant band can pull a mark far out, and the centre too.", "The U lowers the filled states of the shell that it acts on and raises the empty ones, so these figures depend on its size.", "The shares of the highest filled and the lowest empty state are means over any states that are degenerate with them. Those within 0.3 eV can differ, since a flatter band nearby can outweigh that state.", "The rest of the states lies in shells that aren't named, such as most elements' outer s, or in no orbital, as between the atoms. Most metals' empty p shells aren't projected on, so their neighbours' counts and shares take in part of that weight.", "The values leave out spin–orbit coupling.", "The remaining notes are on the crystal's structure and ground state.", "Nearly all the compounds of Fr from which the hull is built are copies of like elements' compounds, so a missing competing phase is likelier than usual.", "In our tests on five chlorides and bromides, the gap in r²SCAN with a U was up to 1.5 eV too narrow. We have tested no fluoride, whose gap may be several eV too narrow.", "r²SCAN+U can choose the wrong magnetic order, or give one to a crystal that really has none."], "caution": "The crystal's structure or ground state is in some doubt; see the notes after the results.", "values": {"filled_shells": {"Co 3d": {"electrons_per_atom": 6.6, "centre_eV": -4.32, "lower_mark_eV": -6.4, "upper_mark_eV": -0.6}, "F 2p": {"electrons_per_atom": 5.7, "centre_eV": -2.18, "lower_mark_eV": -4.4, "upper_mark_eV": -0.6}}, "shares_within_0.3_eV_of_the_valence_band_top_percent": {"F 2p": 65, "Co 3d": 32, "the rest": 3}, "shares_within_0.3_eV_of_the_conduction_band_bottom_percent": {"Co 3d": 86, "F 2p": 13, "the rest": 1}, "shares_of_the_highest_filled_state_percent": {"F 2p": 58, "Co 3d": 39, "the rest": 2}, "shares_of_the_lowest_empty_state_percent": {"Co 3d": 88, "F 2p": 11, "the rest": 1}}, "structure": {"cell": {"a": 5.117, "b": 6.815, "c": 7.464, "alpha": 112.7, "beta": 108.53, "gamma": 92.9}, "sites": [["Fr", "2i", 0.0672, 0.1881, 0.3439], ["Co", "2i", 0.316, 0.6036, 0.1198], ["F", "2i", 0.0662, 0.3226, 0.9804], ["F", "2i", 0.291, 0.6385, 0.3748], ["F", "2i", 0.3563, 0.529, 0.8398], ["F", "2i", 0.5147, 0.1215, 0.7924]], "relaxed_in": "r²SCAN+U (U = 2.3 eV on Co)", "starting_structure": "a guess, made by putting other elements into another crystal's structure, with its cell estimated from like compounds, by learned potentials and a fit to DFT's volumes"}, "ground_state": {"method": "r²SCAN+U", "program": "our DFT code", "energy_above_hull_meV_per_atom": 23, "magnetic_order": "antiferromagnetic"}, "notes_on_the_results": {"notes": ["The remaining notes are on the crystal's structure and ground state.", "The crystal lies 23 meV per atom above another structure of this formula, one built by analogy with a form of CsFeF₄, in space group P4/nmm.", "The electrons with a U may settle in several states, and this is the lowest that a search found in this cell."]}, "run_times": {"this_property": ["Our DFT code, r²SCAN+U single point with density of states (24 atoms, 48 k-points, 504-point k-mesh for the density of states, spin-polarised): 2.8 min on 16 vCPUs (Intel Xeon)."]}}